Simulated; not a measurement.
{"formula": "Cu2SnS2", "space_group": "Pm", "property": "band gap", "method": {"name": "HSE06, without phonons or spin–orbit coupling, but for the values that name the coupling", "program": "dft", "known_error": "In our tests on 80 compounds of Cu or Ag, HSE06 missed the measured gap by 0.35 eV on average, and was usually too narrow."}, "notes": ["HSE06's band edges were sought on its k-mesh, at points where the ground state's bands lie at or near their edges, and where its own levels pointed to a narrower gap. So a place that symmetry doesn't fix is usually taken from those bands, and is only rough.", "The change that spin–orbit coupling makes to the gap is from HSE06 made self-consistent with it.", "Coordinates of k are in the reciprocal axes of the conventional cell."], "values": {"band_gap_eV": 1.21, "gap_type": "indirect", "valence_top_at": "zone-boundary point k = (0.5, 0, 0)", "conduction_bottom_at": "near k = (0.01, 0, 0.12)", "least_direct_gap_eV": 1.38, "least_direct_gap_at": "Γ", "band_gap_with_spin_orbit_eV": 1.17, "least_direct_gap_with_spin_orbit_eV": 1.37}, "structure": {"cell": {"a": 4.289, "b": 3.869, "c": 6.351, "beta": 109.23}, "sites": [["Cu", "1a", 0, 0, 0], ["Cu", "1b", 0.359, 0.5, 0.9006], ["Sn", "1a", 0.6546, 0, 0.4091], ["S", "1a", 0.4754, 0, 0.7646], ["S", "1b", 0.2089, 0.5, 0.2111]], "relaxed_in": "r²SCAN", "starting_structure": "a calculated one from the Alexandria database"}, "ground_state": {"method": "r²SCAN", "program": "dft", "energy_above_hull_meV_per_atom": 108, "band_gap_eV": 0.69, "band_gap_with_spin_orbit_eV": 0.66, "magnetic_order": "none"}, "run_times": {"this_property": ["HSE06 single point with band energies, 2 runs (5 atoms): 8 s (36 k-points, bands at 2 k-points) and 17 s (150 k-points, bands at 9 k-points) on 16 vCPUs (AMD EPYC).", "HSE06+SOC single point with band energies (5 atoms, 36 k-points, bands at 2 k-points): 38 s on 16 vCPUs (AMD EPYC).", "Together these used 17 vCPU-minutes."]}}